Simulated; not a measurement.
{"formula": "Ca2ZnSn", "space_group": "Fm-3m", "property": "Bader charges", "method": {"name": "r²SCAN, with Bader's analysis of the density", "program": "our DFT code", "known_error": "In our tests on over 100 crystals, our DFT code's and VASP's mean charges of an element differed by 0.01 e in the median, and by about 0.3 e at most, in perchlorates, where our DFT code's match a calculation with all the electrons."}, "notes": ["A Bader charge is not an oxidation state: in a salt it's usually smaller, and in an alloy it also counts how the atoms share the space.", "Our own script averages the atoms' charges, and gives any maximum of the density on a bond between two like atoms of a non-metal or metalloid to those atoms.", "Electrons between the atoms, as in an electride, count as an atom's unless the density has a maximum there.", "The values leave out spin–orbit coupling."], "caution": "The crystal's structure or ground state is in some doubt; see the notes after the results.", "structure": {"cell": {"a": 7.517}, "sites": [["Ca", "8c", 0.25, 0.25, 0.25], ["Zn", "4a", 0, 0, 0], ["Sn", "4b", 0.5, 0.5, 0.5]], "relaxed_in": "r²SCAN", "starting_structure": "a calculated one from the Materials Project"}, "values": {"mean_charges_e": {"Ca": 1.33, "Zn": -0.78, "Sn": -1.88}, "mean_basin_volumes_Å3": {"Ca": 15.3, "Zn": 30.1, "Sn": 45.5}}, "ground_state": {"method": "r²SCAN", "program": "our DFT code", "energy_above_hull_meV_per_atom": 65, "magnetic_order": "none"}, "notes_on_the_results": {"notes": ["The remaining notes are on the crystal's structure and ground state.", "The ground state's bands, in r²SCAN, touch or overlap only slightly, and that functional can close a real gap."]}, "run_times": {"this_property": ["Our DFT code, r²SCAN single point with Bader charges (4 atoms, 2,000 k-points): 8 s on 4 vCPUs (AMD EPYC)."]}}